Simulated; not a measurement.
{"formula": "Rb3Rh2H9", "space_group": "P6_3/mmc", "property": "electric field gradients and quadrupole couplings", "method": {"name": "r²SCAN", "program": "dft", "known_error": "In our tests on 74 crystals, 83 quadrupole couplings of various elements lay typically 10% from the measured ones, and within 25% four times in five, though small ones can be far off."}, "notes": ["The gradients are for atoms at rest. Vzz is the tensor's principal value of largest size. A coupling is the size of eQVzz/h, for the isotope's tabulated quadrupole moment Q (Stone, IAEA, INDC(NDS)-0833, 2021). A site's number counts its element's sites in the structure's order.", "Our tests had no ²H.", "The remaining notes are on the crystal's structure and ground state.", "The gap in r²SCAN is typically 20 to 30% too narrow, by our tests."], "values": {"sites": {"Rb1": {"Vzz_1e21_V_per_m2": 6.78, "asymmetry": 0.0, "Vzz_axis": "along c", "isotope": "87Rb", "quadrupole_coupling_size_MHz": 21.9, "highest_NQR_line_MHz": 10.9}, "Rb2": {"Vzz_1e21_V_per_m2": 0.1, "asymmetry": 0.0, "Vzz_axis": "along c", "isotope": "87Rb", "quadrupole_coupling_size_MHz": 0.324, "highest_NQR_line_MHz": 0.162}, "Rh": {"Vzz_1e21_V_per_m2": -6.14, "asymmetry": 0.0}, "H1": {"Vzz_1e21_V_per_m2": -0.51, "asymmetry": 0.3, "isotope": "2H", "quadrupole_coupling_size_MHz": 0.035, "highest_NQR_line_MHz": 0.029}, "H2": {"Vzz_1e21_V_per_m2": 1.32, "asymmetry": 0.01, "isotope": "2H", "quadrupole_coupling_size_MHz": 0.091, "highest_NQR_line_MHz": 0.069}}}, "structure": {"cell": {"a": 5.955, "c": 14.841}, "sites": [["Rb", "2b", 0, 0, 0.25], ["Rb", "4f", "1/3", "2/3", 0.0876], ["Rh", "4f", "1/3", "2/3", 0.6652], ["H", "6h", 0.5357, 0.0714, 0.25], ["H", "12k", 0.2164, 0.4328, 0.5955]], "relaxed_in": "r²SCAN", "starting_structure": "a calculated one from the Alexandria database"}, "ground_state": {"method": "r²SCAN", "program": "dft", "energy_above_hull_meV_per_atom": 0, "magnetic_order": "none"}, "run_times": {"this_property": ["r²SCAN single point with electric field gradients (28 atoms, 147 k-points): 8 s on 16 vCPUs (Intel Xeon)."]}}